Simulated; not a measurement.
{"formula": "Hg3USe2F6", "space_group": "C2/m", "property": "altermagnetism and spin splitting", "method": {"name": "r²SCAN+rVV10", "program": "dft", "known_error": "Its classing of a given order agreed with a second analysis for all 137 antiferromagnets in our tests, so it is as sure as the calculated order and structure."}, "notes": ["The values leave out spin–orbit coupling.", "The remaining notes are on the crystal's structure and ground state.", "A partly filled 5f shell has several states in r²SCAN, and a calculation can end in one that is up to 0.1 eV per atom above the lowest, with another gap and another ranking of the magnetic orders.", "The moments on uranium are the spins alone, without the orbital moment, which opposes the spin and is usually as large or larger. The real moments on uranium, and their order, may be quite different, or they may vanish.", "r²SCAN puts the filled 5f levels of uranium too high and the empty ones too low, so the real gap may be much wider than r²SCAN's, as it was by 1.5 to 2 eV in our tests of three dioxides.", "r²SCAN+rVV10 can choose the wrong magnetic order, or give one to a crystal that really has none."], "caution": "The crystal's structure or ground state is in some doubt; see the notes after the results.", "values": {"is_altermagnet": false, "largest_spin_moment_within_a_sphere_μB": 0.87}, "structure": {"cell": {"a": 15.181, "b": 7.479, "c": 4.475, "beta": 106.13}, "sites": [["Hg", "2a", 0, 0, 0], ["Hg", "4f", 0.25, 0.25, 0.5], ["U", "2d", 0, 0.5, 0.5], ["Se", "4i", 0.194, 0, 0.1301], ["F", "4i", 0.4168, 0, 0.8056], ["F", "8j", 0.0865, 0.2919, 0.7053]], "relaxed_in": "r²SCAN+rVV10", "starting_structure": "a calculated one from the Alexandria database"}, "ground_state": {"method": "r²SCAN+rVV10", "program": "dft", "energy_above_hull_meV_per_atom": 39, "magnetic_order": "antiferromagnetic"}, "notes_on_the_results": {"notes": ["In the calculated order, spins are opposed in all of the U–U pairs at 4.47 Å. The real crystal's pattern can be another.", "It isn't an altermagnet, since a translation takes one spin's atoms to the other's, which makes the two spins' bands the same at every k-point. None of the orders that were searched is one.", "The remaining notes are on the crystal's structure and ground state.", "The ground state's band edges weren't searched for again with spin–orbit coupling, so its gap with that may be too wide."]}}